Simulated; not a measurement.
{"formula": "TiPd6Cu5", "space_group": "Cmmm", "property": "Bader charges", "method": {"name": "r²SCAN, with Bader's analysis of the density", "program": "our DFT code", "known_error": "In our tests on over 100 crystals, our DFT code's and VASP's mean charges of an element differed by 0.01 e in the median, and by about 0.3 e at most, in perchlorates, where our DFT code's match a calculation with all the electrons."}, "notes": ["Sites are numbered by element in the order of the structure's list, and are given only where an element's atoms differ by 0.05 e or more.", "A Bader charge is not an oxidation state: in a salt it's usually smaller, and in an alloy it also counts how the atoms share the space.", "Our own script averages the atoms' charges, and gives any maximum of the density on a bond between two like atoms of a non-metal or metalloid to those atoms.", "Electrons between the atoms, as in an electride, count as an atom's unless the density has a maximum there."], "structure": {"cell": {"a": 3.991, "b": 11.912, "c": 6.821}, "sites": [["Ti", "2a", 0, 0, 0], ["Pd", "4l", 0, 0.5, 0.246], ["Pd", "8n", 0, 0.1663, 0.2513], ["Cu", "2d", 0, 0, 0.5], ["Cu", "4i", 0, 0.3301, 0], ["Cu", "4j", 0, 0.3361, 0.5]], "relaxed_in": "r²SCAN", "starting_structure": "a calculated one from the Open Quantum Materials Database"}, "values": {"mean_charges_e": {"Ti": 1.6, "Pd": -0.42, "Cu": 0.18}, "charges_of_unlike_sites_e": {"Pd1": -0.48, "Pd2": -0.39, "Cu1": 0.21, "Cu2": 0.13, "Cu3": 0.21}, "mean_basin_volumes_Å3": {"Ti": 9.1, "Pd": 16.1, "Cu": 11.3}}, "ground_state": {"method": "r²SCAN", "program": "our DFT code", "energy_above_hull_meV_per_atom": 0, "magnetic_order": "none"}, "run_times": {"this_property": ["Our DFT code, r²SCAN single point with Bader charges (12 atoms, 540 k-points): 72 s on 4 vCPUs (Intel Xeon)."]}}